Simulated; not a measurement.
{"formula": "WMnIr2", "space_group": "P4/mmm", "property": "magnetic moments under pressure", "method": {"name": "r²SCAN, from cells of slightly less and more volume with the shape and atoms relaxed, at 0 K", "program": "dft", "known_error": "In our tests of r²SCAN on three strongly magnetic metals, the net moment's fall with pressure was within 12% of the measured one in two of them, but three times too small in YFe₂, and in 29 crystals whose d ln m/d ln V was 1 or more, another meta-GGA found no magnetic order in half, and typically differed by a factor of two in the rest."}, "notes": ["The values leave out spin–orbit coupling.", "The remaining notes are on the crystal's structure and ground state.", "r²SCAN can give a metal moments that are too large, or that the real one lacks, and can choose the wrong order."], "values": {"log_moment_slope_with_log_volume": 2.34, "hydrostatic_bulk_modulus_GPa": 281}, "structure": {"cell": {"a": 3.857, "c": 3.782}, "sites": [["W", "1a", 0, 0, 0], ["Mn", "1c", 0.5, 0.5, 0], ["Ir", "2e", 0, 0.5, 0.5]], "relaxed_in": "r²SCAN", "starting_structure": "a calculated one from the Alexandria database"}, "ground_state": {"method": "r²SCAN", "program": "dft", "energy_above_hull_meV_per_atom": 122, "magnetic_order": "ferrimagnetic"}, "notes_on_the_results": {"notes": ["With 2% less and more volume (steps of 0.02 in ln V), and the shape and atoms relaxed, in the same magnetic order, the pressure changes by +5.93 and −5.31 GPa, which is a bulk modulus of 281 GPa. Each 1% of volume changes a by 0.37% and c by 0.25%.", "The integral of the spin density's size, which is 1.01 μB per atom, changes by −4.76% when squeezed and by +4.60% when stretched, so d ln m/d ln V is 2.34. The net moment changes by −0.064 and +0.071 μB per formula unit."]}, "run_times": {"this_property": ["r²SCAN relaxation in a fixed cell, 7 runs (4 atoms, 3,456 k-points, spin-polarised, 1 step): 8 to 20 s each on 16 vCPUs, summing to 91 s."]}}